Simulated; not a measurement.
{"step": "CH2CH(CH)O* → CHCH(CH)O* + H*", "face": "Rh(100)", "about": "Part of a network of reactions for the thermal atomic layer deposition of Rh on itself. The slab was cut from the crystal at rev-vdW-DF2's lattice (a = 3.811 Å), and is 7.6 Å thick, with its lowest 60% of atoms held. In rev-vdW-DF2 its surface energy is 14% above that of the lowest face that was tried, (111). In rev-vdW-DF2's tests of this slab with Cl, CO and an adatom, a finer k-mesh than the energies' moved an energy of adsorption by up to 0.01 eV (0.6%), a wider cell (where the site was the same) by 0.007 eV (0.4%), and more held layers by 0.02 eV (1.1%), where the percentages are of those energies' mean size.", "method": "Plane-wave PAW DFT in our DFT code. rev-vdW-DF2 made the structures and vibrations, from starts that learned potentials proposed, and r²SCAN+rVV10, optB88-vdW and RPBE are single points on those structures. optB88-vdW is close kin to rev-vdW-DF2, so their agreement shows little, and RPBE has no dispersion, so it binds large fragments too weakly. A star marks what is adsorbed. Each fragment is alone in its cell on a clean face, where a film that grows is crowded and rough. Energies are electronic, with no zero-point energy unless they say so. The slab is Rh80, with its lowest 48 atoms held, in a cell of 1.16 nm² by 25 Å, with a dipole correction. Its k-mesh is 2×2 shifted for structures and 3×3 for energies, which are extrapolated from a Gaussian smearing of 0.2 eV. Each energy had a search for lower electronic states. rev-vdW-DF2's also tested for a magnet, and the other methods have spin only where it found one. Wavenumbers are with the slab held still, so by the reduced mass the stretch of a bond to one of its atoms is too low, by up to about half where that atom is much the lighter. Reactants and products are each at their lowest found, and apart, from runs that aren't among those timed here. Atoms count as bonded within 1.22 times the sum of their covalent radii plus 0.1 Å, and hollows of different stacking aren't told apart.", "search": "The learned potential PET-MAD began 18 scans and 40 guesses with the bonds half made, and refined the lowest, which it also tried at 24 other places. Another learned potential climbed from 32 copies of the lowest tops. DFT tried 3 of the lowest paths, and a lower one may exist. Moves between sites and conformers are taken to be faster than the step. One calculator jumped between all these structures, which is the likely cause of any warning on its trajectory's energy.", "known_errors": ["Against 15 barriers of small molecules on Ru, Rh, Ir and NiAl, derived from measurements (three are those of functionals that match molecular beams, one of them RPBE), the mean absolute error was 0.41 eV (46% of the mean size) in rev-vdW-DF2, 0.50 (55%) in r²SCAN+rVV10, 0.35 (39%) in optB88-vdW and 0.16 (18%) in RPBE. On average rev-vdW-DF2 put the 7 from the gas 0.56 eV (77%) too low, the 5 splittings on the surface 0.29 eV (31%) too low and the 3 recombinations 0.28 eV (22%) too high. In rev-vdW-DF2, 29 differences between them of over 0.2 eV (0.87 on average) were 58% off, and 86% had the right sign. So rev-vdW-DF2 missed our pass mark (0.2 eV and 25%, with differences under 50% off and 85% right in sign). RPBE met it. Trends between faces are barely tested. No measured case had a halogen, a precursor or a large ligand, or was on Mo or a silicide.", "A random 162 steps were searched again on PET-MAD alone, about three times as hard and from another seed. In rev-vdW-DF2 its top was over 0.1 eV lower (about 14% of a typical barrier) in 24, and that much higher in 11. Only 10 of the lower ones were converged saddles that lead to the products, and those were at most 0.5 eV lower.", "As a test of the program alone, VASP made r²SCAN+rVV10 single points on the same structures for 1099 steps of smaller fragments without spin. Its barriers differed from our DFT code's by a mean 0.004 eV (0.6% of their mean size), and by at most 0.03."], "outcome": "The top is a saddle that was converged on DFT's forces, with a negative curvature along its mode. DFT relaxations from its two sides gave the structures before and after it. Those could stop at 0.05 eV/Å, so either may be a shelf and no true minimum.", "top_above_the_reactants_eV": {"rev-vdW-DF2": 0.64, "r²SCAN+rVV10": 0.61, "optB88-vdW": 0.74, "RPBE": 0.75, "range": "0.14 eV, 20% of their mean size (0.13 eV without RPBE)"}, "reaction_energy_eV": {"rev-vdW-DF2": 0.09, "r²SCAN+rVV10": 0.03, "optB88-vdW": 0.18, "RPBE": 0.21, "range": "0.18 eV, 141% of their mean size (0.15 eV without RPBE)", "signs": "too near zero to tell"}, "rates": {"about": "By transition-state theory, at kT/h over the highest in free energy of the top and the two sides, with no tunnelling, diffusion or count of equivalent paths. Where two fragments meet, a constant is per site, and is to be multiplied by both coverages. The adsorbate's atoms vibrate harmonically on a rigid slab, with imaginary modes and those under 50 cm⁻¹ raised to that, which understates the entropy of what is loosely bound.", "°C": [200, 300, 400], "forward": {"rev-vdW-DF2_zero_point_change_to_the_top_eV": -0.15, "rev-vdW-DF2_prefactor_over_the_top_at_300_°C_per_s": "8.1e+12", "log10_rate_constant_per_s": {"rev-vdW-DF2": [7.7, 8.6, 9.3], "r²SCAN+rVV10": [7.9, 8.9, 9.5], "optB88-vdW": [6.6, 7.8, 8.6], "RPBE": [6.5, 7.7, 8.5], "range": [1.4, 1.2, 1.0], "range_without_RPBE": [1.3, 1.1, 0.9]}}, "backward": {"rev-vdW-DF2_zero_point_change_to_the_top_eV": 0.0, "rev-vdW-DF2_prefactor_over_the_top_at_300_°C_per_s": "7.5e+12", "log10_rate_constant_per_s": {"rev-vdW-DF2": [7.0, 8.1, 8.8], "r²SCAN+rVV10": [6.6, 7.7, 8.5], "optB88-vdW": [6.9, 8.0, 8.7], "RPBE": [7.1, 8.2, 8.9], "range": [0.5, 0.5, 0.4], "range_without_RPBE": [0.4, 0.4, 0.3]}}}, "in_rev-vdW-DF2": {"apart": {"CH2CH(CH)O*": "C to 2 Rh; C to 1 Rh; O to 2 Rh", "CHCH(CH)O*": "C to 2 Rh (×2); O to 2 Rh", "H*": "H to 2 Rh"}, "along_the_path": {"before": {"eV_against_the_top_on_the_structures_mesh": -0.26, "parting_C5–H7_Å": 1.15, "bonded": "C to 2 Rh (×2); H to 1 Rh; O to 2 Rh"}, "top": {"eV_against_the_top_on_the_structures_mesh": 0.0, "parting_C5–H7_Å": 1.6, "bonded": "C to 2 Rh (×2); H to 1 Rh; O to 2 Rh"}, "after": {"eV_against_the_top_on_the_structures_mesh": -0.53, "parting_C5–H7_Å": 2.71, "bonded": "C to 2 Rh (×2); H to 2 Rh; O to 2 Rh"}}, "at_the_top": {"bonds_to_the_slab_Å": {"C1–Rh(s)": [2.04, 2.05], "C5–Rh(s)": [2.06, 2.11], "H7–Rh(s)": [1.62], "O8–Rh(s)": [2.05, 2.1]}, "own_bonds_Å": {"C1–H2": 1.1, "C1–C3": 1.52, "C3–H4": 1.11, "C3–C5": 1.52, "C5–H6": 1.1, "C3–O8": 1.45}, "bader_charge_e": -0.74, "bader_charges_e": {"C1": -0.24, "H2": 0.06, "C3": 0.46, "H4": 0.04, "C5": -0.21, "H6": 0.05, "H7": -0.0, "O8": -0.89}, "work_function_eV": {"clean": 5.37, "with_it": 4.91}, "d_band_centre_of_the_bonded_atoms_when_clean_eV": -1.7, "largest_move_of_a_slab_atom_Å": 0.22, "wavenumbers_cm-1": "781i 197 227 317 352 375 455 485 512 573 648 722 825 902 906 982 1026 1152 1179 1235 1857 2904 2977 2992", "structure_Å": "C1 0.00 0.00 1.61; H2 -0.04 -0.90 2.24; C3 0.10 1.38 2.24; H4 0.23 1.47 3.33; C5 -1.21 1.90 1.69; H6 -2.03 1.81 2.42; H7 -1.15 3.50 1.72; O8 1.29 1.90 1.60; Rh(s) -1.40 0.44 0.18; Rh(s) 1.40 0.37 0.18; Rh(s) -1.37 3.24 0.14; Rh(s) 1.36 3.27 0.07"}}, "run_times": ["a search for a fragment's poses with the learned potential PET-MAD (88 atoms): 756 s on 16 vCPUs (Intel Xeon).", "a search for a step's saddles with the learned potential PET-MAD (88 atoms): 571 s on 16 vCPUs (AMD EPYC).", "rev-vdW-DF2 search for a saddle and its ends in our DFT code, with the learned potential PET-MAD choosing the steps (88 atoms): 2,492 s on 16 vCPUs (Intel Xeon).", "rev-vdW-DF2 relaxation of a slab in our DFT code (80 atoms): 67 s on 16 vCPUs (Intel Xeon).", "rev-vdW-DF2 single point on a slab in our DFT code, with a search for lower electronic states, 3 runs (80 to 88 atoms): 36 to 1,406 s each on 16 vCPUs (AMD EPYC, Intel Xeon).", "r²SCAN+rVV10 single point on a slab in our DFT code, with a search for lower electronic states, 2 runs (80 to 88 atoms): 157 to 417 s each on 16 vCPUs (AMD EPYC, Intel Xeon).", "optB88-vdW single point on a slab in our DFT code, with a search for lower electronic states, 2 runs (80 to 88 atoms): 76 to 129 s each on 16 vCPUs (AMD EPYC, Intel Xeon).", "RPBE single point on a slab in our DFT code, with a search for lower electronic states, 2 runs (80 to 88 atoms): 64 to 153 s each on 16 vCPUs (AMD EPYC, Intel Xeon).", "searches for saddles and their ends with a learned potential, and not DFT (88 atoms): 12 s on one shared H100.", "rev-vdW-DF2 force constants of an adsorbate by finite differences in our DFT code, 2 runs (88 atoms): 994 to 1,753 s each on 16 vCPUs (AMD EPYC, Intel Xeon)."]}